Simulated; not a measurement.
{"formula": "LaPd2As2", "space_group": "I4/mmm", "property": "relaxed structure and ground state", "method": {"name": "optB88-vdW", "program": "VASP 6.6.1", "in_general": "The crystal is relaxed with density functional theory in VASP, a plane-wave PAW code, using optB88-vdW, a nonlocal van der Waals functional, with spin. DFT starts from a learned potential's guess (PET-MAD or PET-OMat) where that lies near the starting structure, and from the starting structure too where the guess goes far. A few collinear magnetic orders are tried wherever a moment survives, and the relaxation keeps the starting symmetry unless such an order lowers it. All this is at 0 K, for perfectly ordered crystals, without zero-point energy, spin–orbit coupling or a Hubbard U. VASP gives the energies, forces and stresses, and our own optimiser moves the atoms and the cell, with the stress corrected for the finite cutoff."}, "values": {"volume_Å3_per_atom": 19.92, "density_g_per_cm3": 8.36, "formation_energy_eV_per_atom": -0.892, "band_gap_eV": 0.0, "magnetic_order": "none"}, "structure": {"cell": {"a": 4.361, "c": 10.476}, "sites": [["La", "2a", 0, 0, 0], ["Pd", "4d", 0, 0.5, 0.25], ["As", "4e", 0, 0, 0.3791]], "relaxed_in": "optB88-vdW", "starting_structure": "a calculated one from the Materials Project", "before_relaxation": {"space_group": "I4/mmm", "cell": {"a": 4.33, "c": 10.443}, "sites": [["La", "2a", 0, 0, 0], ["Pd", "4d", 0, 0.5, 0.25], ["As", "4e", 0, 0, 0.3796]]}}, "notes_on_the_results": {"notes": ["Relaxed LaPd₂As₂: space group I4/mmm, 5 atoms in the primitive cell, 19.92 Å³ per atom, 8.36 g/cm³", "Neighbours: La has 8 As at 3.33 Å and 8 Pd at 3.41 Å [2 more As at 3.97 Å]. Pd has 4 As at 2.57 Å, 4 Pd at 3.08 Å and 4 La at 3.41 Å [PdAs₄ tetrahedron, angles 106 to 116°]. As has 1 As at 2.53 Å, 4 Pd at 2.57 Å and 4 La at 3.33 Å.", "Formation energy: −0.892 eV per atom, from double hcp La (space group P6_3/mmc), fcc Pd (space group Fm-3m, ferromagnetic in optB88-vdW, unlike the real metal) and grey As (space group R-3m).", "Magnetism: no moments. No lower state came from starting with parallel spins.", "Band gap (optB88-vdW): none, so it is a metal. The density of states at the Fermi level, averaged over about 0.1 eV, is 0.33 per eV per atom."]}, "run_times": {"this_calculation": ["VASP, optB88-vdW single point, 4 runs (5 atoms): from 27 s (243 k-points, light settings) to 83 s (512 k-points) on 16 vCPUs (AMD EPYC), summing to 3.7 min.", "The learned potential PET-OMat, finite-difference Hessian to precondition DFT's relaxation (5 atoms): 11 s on 4 vCPUs (AMD EPYC).", "VASP, optB88-vdW relaxation (5 atoms, 200 k-points, 3 steps): 94 s on 16 vCPUs (Intel Xeon).", "VASP, optB88-vdW single point with band energies (5 atoms, 512 k-points, bands at 128 k-points): 1.8 min on 16 vCPUs (AMD EPYC).", "Together these used 1.9 vCPU-hours."]}}